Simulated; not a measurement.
{"formula": "Cu4TeSe5", "space_group": "Pmmn", "property": "Bader charges", "method": {"name": "r²SCAN, with Bader's analysis of the density", "program": "our DFT code", "known_error": "In our tests on over 100 crystals, our DFT code's and VASP's mean charges of an element differed by 0.01 e in the median, and by about 0.3 e at most, in perchlorates, where our DFT code's match a calculation with all the electrons."}, "notes": ["Sites are numbered by element in the order of the structure's list, and are given only where an element's atoms differ by 0.05 e or more.", "A Bader charge is not an oxidation state: in a salt it's usually smaller, and in an alloy it also counts how the atoms share the space.", "Our own script averages the atoms' charges, and gives any maximum of the density on a bond between two like atoms of a non-metal or metalloid to those atoms.", "Electrons between the atoms, as in an electride, count as an atom's unless the density has a maximum there.", "The values leave out spin–orbit coupling."], "structure": {"origin_choice": 2, "cell": {"a": 7.708, "b": 8.28, "c": 6.568}, "sites": [["Cu", "4e", 0.25, 0.508, 0.006], ["Cu", "4f", 0.5176, 0.25, 0.5512], ["Te", "2a", 0.25, 0.25, 0.7714], ["Se", "2b", 0.25, 0.75, 0.2214], ["Se", "8g", 0.0021, 0.6061, 0.7727]], "relaxed_in": "r²SCAN", "starting_structure": "a calculated one from the Alexandria database"}, "values": {"mean_charges_e": {"Cu": 0.45, "Te": -0.17, "Se": -0.32}, "charges_of_unlike_sites_e": {"Cu1": 0.49, "Cu2": 0.4, "Se1": -0.54, "Se2": -0.27}, "mean_basin_volumes_Å3": {"Cu": 13.6, "Te": 30.2, "Se": 25.0}}, "ground_state": {"method": "r²SCAN", "program": "our DFT code", "energy_above_hull_meV_per_atom": 101, "magnetic_order": "none"}, "run_times": {"this_property": ["Our DFT code, r²SCAN single point with Bader charges (20 atoms, 240 k-points): 51 s on 16 vCPUs (Intel Xeon)."]}}